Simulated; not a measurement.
{"formula": "HgC12N6H8Br2", "space_group": "P-1", "property": "orbital make-up of the electronic states", "method": {"name": "r²SCAN+rVV10, with Löwdin's projections of the states", "program": "our DFT code", "known_error": "In our tests on 61 crystals, our DFT code and VASP agreed within 0.05 eV on a centre and 1 point on a share nine times in ten, but another choice of orbitals often changes a share by 10 to 60% of itself, and typically moves a centre by 0.1 eV, or by 0.3 for an early metal's d and 0.7 for a metal's p."}, "notes": ["Our DFT code projects the states on free atoms' orbitals, made orthogonal by Löwdin's method, and our own script averages over energy, so counts and shares are approximate.", "A shell's centre is the mean energy of the middle 80% of its filled states, over all its element's atoms, and its marks are the means around their 10% and 90% points. Its count includes its share of the bonds, so a formally empty shell has one too.", "Energies are from the valence-band top, and states are counted down to −12 eV, or −17 for Hg 5d. A shell may have gaps between its marks, so its centre is a mean and needn't be a level. Weight in a distant band can pull a mark far out, and the centre too.", "The shares of the highest filled and the lowest empty state are means over any states that are degenerate with them. Those within 0.3 eV can differ, since a flatter band nearby can outweigh that state.", "The rest of the states lies in shells that aren't named, such as most elements' outer s, or in no orbital, as between the atoms. Most metals' empty p shells aren't projected on, so their neighbours' counts and shares take in part of that weight.", "These states are calculated without spin–orbit coupling, which would split Br 4p and Hg 5d.", "The remaining notes are on the crystal's structure and ground state.", "The gap in r²SCAN+rVV10 is typically 20 to 30% too narrow, by our tests."], "caution": "Some of these results are doubtful; see the notes after them.", "structure": {"cell": {"a": 7.424, "b": 7.664, "c": 7.414, "alpha": 114.87, "beta": 92.88, "gamma": 109.2}, "sites": [["Hg", "1a", 0, 0, 0], ["C", "2i", 0.1505, 0.5072, 0.4194], ["C", "2i", 0.3263, 0.5156, 0.3344], ["C", "2i", 0.3436, 0.486, 0.8101], ["C", "2i", 0.3441, 0.2986, 0.6652], ["C", "2i", 0.4886, 0.703, 0.4099], ["C", "2i", 0.4871, 0.3349, 0.1221], ["N", "2i", 0.0037, 0.3211, 0.3566], ["N", "2i", 0.1489, 0.6869, 0.5625], ["N", "2i", 0.3252, 0.3353, 0.1908], ["H", "2i", 0.216, 0.4944, 0.8724], ["H", "2i", 0.2153, 0.1555, 0.6087], ["H", "2i", 0.4844, 0.8446, 0.5277], ["H", "2i", 0.482, 0.1858, 0.0073], ["Br", "2i", 0.1383, 0.8291, 0.1652]], "relaxed_in": "r²SCAN+rVV10", "starting_structure": "a measured one from the Crystallography Open Database"}, "values": {"filled_shells": {"Hg 5d": {"electrons_per_atom": 9.9, "centre_eV": -5.51, "lower_mark_eV": -6.1, "upper_mark_eV": -3.8}, "C 2p": {"electrons_per_atom": 2.7, "centre_eV": -5.44, "lower_mark_eV": -10.2, "upper_mark_eV": -1.6}, "N 2p": {"electrons_per_atom": 3.3, "centre_eV": -4.66, "lower_mark_eV": -9.8, "upper_mark_eV": -0.9}, "H 1s": {"electrons_per_atom": 0.7, "centre_eV": -6.11, "lower_mark_eV": -10.2, "upper_mark_eV": -3.6}, "Br 4p": {"electrons_per_atom": 5.6, "centre_eV": -1.32, "lower_mark_eV": -3.4, "upper_mark_eV": -0.7}}, "shares_within_0.3_eV_of_the_valence_band_top_percent": {"N 2p": 61, "Br 4p": 11, "C 2p": 7, "Hg 5d": 4, "the rest": 16}, "shares_within_0.3_eV_of_the_conduction_band_bottom_percent": {"N 2p": 92, "C 2p": 4, "Br 4p": 1, "the rest": 3}, "shares_of_the_highest_filled_state_percent": {"N 2p": 58, "Br 4p": 13, "C 2p": 7, "Hg 5d": 5, "the rest": 17}, "shares_of_the_lowest_empty_state_percent": {"N 2p": 88, "C 2p": 8, "Br 4p": 1, "the rest": 4}}, "ground_state": {"method": "r²SCAN+rVV10", "program": "our DFT code", "energy_above_hull_meV_per_atom": 337, "magnetic_order": "none"}, "notes_on_the_results": {"notes": ["What a shell has below the lowest energy that is counted, as in the 2s bands of N, O and F, is left out, so its count can be short. That limit may run through a band here, so the marks and centres of C 2p and H 1s may depend on it.", "The remaining notes are on the crystal's structure and ground state.", "Its volume ends 6% smaller and its cell's c ends 6% shorter than in the measured structure from which it began. The calculation leaves out thermal and zero-point expansion."]}, "run_times": {"this_property": ["Our DFT code, r²SCAN+rVV10 single point with density of states (29 atoms, 4×4×4 k-mesh, 648-point k-mesh for the density of states): 85 s on 16 vCPUs (AMD EPYC)."]}}